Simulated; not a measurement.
{"formula": "Li3Nb4O12", "space_group": "P1", "property": "Bader charges", "method": {"name": "r²SCAN, with Bader's analysis of the density", "program": "our DFT code", "known_error": "In our tests on over 100 crystals, our DFT code's and VASP's mean charges of an element differed by 0.01 e in the median, and by about 0.3 e at most, in perchlorates, where our DFT code's match a calculation with all the electrons."}, "notes": ["Sites are numbered by element in the order of the structure's list, and are given only where an element's atoms differ by 0.05 e or more.", "A Bader charge is not an oxidation state: in a salt it's usually smaller, and in an alloy it also counts how the atoms share the space.", "Our own script averages the atoms' charges, and gives any maximum of the density on a bond between two like atoms of a non-metal or metalloid to those atoms.", "The remaining notes are on the crystal's structure and ground state.", "Where the moments lie on non-metals, the gap in r²SCAN can be far narrower than a hybrid functional's.", "r²SCAN can choose the wrong magnetic order, or give one to a crystal that really has none."], "caution": "The crystal's structure or ground state is in some doubt; see the notes after the results.", "values": {"mean_charges_e": {"Li": 0.91, "Nb": 2.88, "O": -1.19}, "charges_of_unlike_sites_e": {"O1": -1.12, "O2": -1.24, "O3": -1.21, "O4": -1.25, "O5": -1.27, "O6": -0.81, "O7": -1.25, "O8": -1.21, "O9": -1.26, "O10": -1.22, "O11": -1.14, "O12": -1.27}, "mean_basin_volumes_Å3": {"Li": 3.1, "Nb": 9.1, "O": 14.1}}, "structure": {"cell": {"a": 5.143, "b": 5.173, "c": 9.713, "alpha": 75.17, "beta": 75.68, "gamma": 60.61}, "sites": [["Li", "1a", 0, 0, 0], ["Li", "1a", 0.2585, 0.2605, 0.241], ["Li", "1a", 0.7341, 0.7716, 0.742], ["Nb", "1a", 0.0667, 0.1507, 0.6737], ["Nb", "1a", 0.34, 0.3749, 0.9183], ["Nb", "1a", 0.6149, 0.6181, 0.1674], ["Nb", "1a", 0.8779, 0.8717, 0.404], ["O", "1a", 0.0701, 0.4904, 0.5645], ["O", "1a", 0.0905, 0.7402, 0.8201], ["O", "1a", 0.2408, 0.8651, 0.3079], ["O", "1a", 0.3357, 0.1062, 0.8184], ["O", "1a", 0.3515, 0.5953, 0.0679], ["O", "1a", 0.4883, 0.8896, 0.5726], ["O", "1a", 0.6011, 0.9837, 0.0634], ["O", "1a", 0.6084, 0.2311, 0.3081], ["O", "1a", 0.7255, 0.3588, 0.8178], ["O", "1a", 0.8617, 0.6032, 0.3104], ["O", "1a", 0.8645, 0.0647, 0.5706], ["O", "1a", 0.9879, 0.3522, 0.066]], "relaxed_in": "r²SCAN", "starting_structure": "a calculated one from the Alexandria database"}, "ground_state": {"method": "r²SCAN", "program": "our DFT code", "energy_above_hull_meV_per_atom": 87, "magnetic_order": "antiferromagnetic", "kind_of_order_is_decided_in_this_method": false}, "notes_on_the_results": {"notes": ["The remaining notes are on the crystal's structure and ground state.", "The crystal's relaxation began in space group R3 with 19 atoms in the primitive cell, and didn't keep that symmetry.", "Against the structure on which the magnetic orders were first compared, the lowest one's relaxation strains the crystal by up to 1.3% and shifts atoms by up to 0.19 Å."]}, "run_times": {"this_property": ["Our DFT code, r²SCAN single point with Bader charges (38 atoms, 256 k-points, spin-polarised): 3.9 min on 16 vCPUs (AMD EPYC)."]}}